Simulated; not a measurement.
{"formula": "Cs2HgF4", "space_group": "I4/mmm", "property": "effective masses", "method": {"name": "r²SCAN without spin–orbit coupling or phonons, as the bare bands' conductivity masses, averaged over each edge's carriers at 300 K", "program": "The DFT code and BoltzTraP2 26.3.1", "known_error": "In our tests against HSE06 with spin–orbit coupling, r²SCAN's mean masses were 8% off for the electrons of 12 semiconductors and 13% off for the holes of nine, which were mostly too light."}, "notes": ["A carrier's mass is the harmonic mean over directions.", "The distance to the next band is the least at one k-point, among the states within 0.1 eV of the edge.", "Spin–orbit coupling on its heavy atoms can change the masses markedly.", "Values are capped at 50 mₑ. A heavier mass is only rough, and the interpolation's noise can make it far too light.", "Coordinates of k are in the reciprocal axes of the conventional cell.", "The remaining notes are on the crystal's structure and ground state.", "The gap of a halide in r²SCAN is typically 25 to 35% too narrow, by our tests.", "With spin–orbit coupling a gap in r²SCAN is usually too narrow, so it needn't be nearer the real one than the gap without."], "structure": {"cell": {"a": 4.646, "c": 14.506}, "sites": [["Cs", "4e", 0, 0, 0.3569], ["Hg", "2a", 0, 0, 0], ["F", "4c", 0, 0.5, 0], ["F", "4e", 0, 0, 0.1545]], "relaxed_in": "r²SCAN", "starting_structure": "a calculated one from the Materials Project"}, "values": {"electron_mass_mₑ": 0.64, "electron_masses_by_direction_mₑ": {"in the ab plane": 0.6, "along c": 0.77}, "electron_density_of_states_mass_mₑ": 0.63, "effective_density_of_conduction_states_at_300_K_per_cm3": 1.3e+19, "conduction_bottom_at": "Γ", "distance_to_the_next_conduction_band_eV": 3.68, "hole_mass_mₑ": 1.1, "hole_masses_by_direction_mₑ": {"in the ab plane": 0.75, "along c": "over 50"}, "hole_density_of_states_mass_mₑ": 2.7, "effective_density_of_valence_states_at_300_K_per_cm3": 1.1e+20, "valence_top_at": "zone-boundary point k = (0.5, 0.5, 0)", "distance_to_the_next_valence_band_eV": 0.09}, "ground_state": {"method": "r²SCAN", "program": "dft", "energy_above_hull_meV_per_atom": 0, "magnetic_order": "none"}, "notes_on_the_results": {"notes": ["Holes, whose edge lies at the zone-boundary point k = (0.5, 0.5, 0): 0.75 mₑ in the ab plane and 2100 along c, with a harmonic mean of 1.13. Their density-of-states mass, with all bands and valleys, is 2.66 mₑ. At the edge's own wavevector, the next band lies 0.16 eV lower. Among the states within 0.1 eV of the edge, that vertical distance falls to about 0.09 eV."]}, "run_times": {"this_property": ["r²SCAN single point with band energies, 4 runs (7 atoms, 75 k-points): from 5 s (bands at 1 k-point) to 17 s (bands at 214 k-points) on 4 vCPUs (AMD EPYC), summing to 40 s.", "r²SCAN single point with band energies, 3 runs (7 atoms, 75 k-points): from 6 s (bands at 237 k-points) to 8 s (bands at 320 k-points) on 16 vCPUs (AMD EPYC), summing to 20 s.", "BoltzTraP2, band interpolation and Boltzmann transport (7 atoms, 3 bands, 526 irreducible k-points): 18 s on 4 vCPUs (AMD EPYC).", "Together these used 9.2 vCPU-minutes."]}}